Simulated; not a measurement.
{"formula": "CoSe", "space_group": "P4/nmm", "property": "Bader charges", "method": {"name": "r²SCAN+rVV10, with Bader's analysis of the density", "program": "our DFT code", "known_error": "In our tests on over 100 crystals, our DFT code's and VASP's mean charges of an element differed by 0.01 e in the median, and by about 0.3 e at most, in perchlorates, where our DFT code's match a calculation with all the electrons."}, "notes": ["A Bader charge is not an oxidation state: in a salt it's usually smaller, and in an alloy it also counts how the atoms share the space.", "Our own script averages the atoms' charges, and gives any maximum of the density on a bond between two like atoms of a non-metal or metalloid to those atoms.", "Electrons between the atoms, as in an electride, count as an atom's unless the density has a maximum there.", "The remaining notes are on the crystal's structure and ground state.", "Without a U, r²SCAN+rVV10 can turn an insulating sulfide or selenide with moments into a metal, as r²SCAN did GaV₄S₈ in our tests, though most such metals had no gap in HSE06 either.", "r²SCAN+rVV10 can give a metal moments that are too large, or that the real one lacks, and can choose the wrong order.", "r²SCAN puts the magnetic metals Cr, Fe and Co too low in energy beside many of their compounds, so this crystal's energy above the hull may be too high."], "caution": "The crystal's structure or ground state is in some doubt; see the notes after the results.", "structure": {"origin_choice": 2, "cell": {"a": 3.672, "c": 5.452}, "sites": [["Co", "2a", 0.75, 0.25, 0], ["Se", "2c", 0.25, 0.25, 0.2668]], "relaxed_in": "r²SCAN+rVV10", "starting_structure": "a calculated one from the Open Quantum Materials Database"}, "values": {"mean_charges_e": {"Co": 0.47, "Se": -0.47}, "mean_basin_volumes_Å3": {"Co": 11.8, "Se": 24.9}}, "ground_state": {"method": "r²SCAN+rVV10", "program": "our DFT code", "energy_above_hull_meV_per_atom": 106, "magnetic_order": "antiferromagnetic"}, "notes_on_the_results": {"notes": ["The remaining notes are on the crystal's structure and ground state.", "Another structure of this formula, one built by analogy with a form of MnSe, in space group F-43m, lies 73 meV per atom below the crystal.", "Another structure of this formula, one from the Materials Project in space group P6_3/mmc, lies 39 meV per atom below the crystal."]}, "run_times": {"this_property": ["Our DFT code, r²SCAN+rVV10 single point with Bader charges (8 atoms, 600 k-points, spin-polarised): 38 s on 16 vCPUs (Intel Xeon)."]}}